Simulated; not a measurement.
{"formula": "In5Ga2Sn4", "space_group": "P2/m", "property": "plasma frequency and Fermi velocity", "method": {"name": "r²SCAN", "program": "The DFT code and BoltzTraP2 26.3.1", "known_error": "In our tests on 28 metals, its plasma frequencies missed the measured ones by 13% in the median and were mostly too high, most of all in the magnets Fe and FeSn, at 1.7 and 2.6 times the measured."}, "notes": ["BoltzTraP2 interpolated the bands from 11620 irreducible k-points. The sums over the Fermi surface are at 300 K, without spin–orbit coupling. The plasma frequency is Drude's, unscreened. All electrons are taken to have one mean free path λ, which isn't calculated. Correlations that make electrons heavier are left out.", "The remaining notes are on the crystal's structure and ground state.", "r²SCAN puts grey tin, the reference for Sn, about 0.1 eV per atom too far below white tin, the metal (against the real difference in Mehl et al., arXiv:2010.07168). So a metal's formation energy can be about 0.1 eV too high for each Sn atom, as our fit to measured intermetallics also finds, with a wide scatter. That changes its energy above the hull only where elemental Sn is a competing phase."], "caution": "Some of these results are doubtful; see the notes after them.", "values": {"plasma_frequency_eV": 6.51, "rms_fermi_velocity_1e5_m_per_s": 9.65, "resistivity_times_mean_free_path_1e-16_ohm_m2": 12.0, "lowest_plasma_frequency_eV": 5.67, "highest_plasma_frequency_eV": 7.54, "resistivity_times_mean_free_path_along_best_axis_1e-16_ohm_m2": 9.33, "resistivity_times_mean_free_path_along_worst_axis_1e-16_ohm_m2": 15.2}, "structure": {"cell": {"a": 8.32, "b": 3.161, "c": 10.728, "beta": 95.86}, "sites": [["In", "1a", 0, 0, 0], ["In", "2m", 0.0565, 0, 0.3061], ["In", "2m", 0.3104, 0, 0.8483], ["Ga", "2m", 0.44, 0, 0.3719], ["Sn", "2n", 0.241, 0.5, 0.5595], ["Sn", "2n", 0.3397, 0.5, 0.1333]], "relaxed_in": "r²SCAN", "starting_structure": "a calculated one from the Alexandria database"}, "ground_state": {"method": "r²SCAN", "program": "dft", "energy_above_hull_meV_per_atom": 133, "magnetic_order": "none"}, "notes_on_the_results": {"notes": ["The plasma frequency is 7.54 eV along b, 6.18 at 3° from [101] and 5.67 at 12° from [10−1], with a root mean square of 6.51. On their own k-mesh, these sums have 0.44 states per eV and atom at the Fermi level.", "The resistivity times λ is 9.33 × 10⁻¹⁶ Ω m² along b, 12.9 at 8° from [101] and 15.2 at 7° from [10−1], with a harmonic mean of 12.0.", "These figures aren't quite converged: between the two densest k-meshes that were used, the lowest, the middle and the highest plasma frequency differ by 0.13, 0.14 and 0.34 eV, and their root mean square by 3%.", "The remaining notes are on the crystal's structure and ground state.", "Started from a learned potential's guess instead, DFT relaxes the crystal into another form, with space group P2/m and 26.13 Å³ per atom, which is 10 meV per atom lower, and which the energy above the hull doesn't count."]}, "run_times": {"this_property": ["r²SCAN single point with band energies, 19 runs (11 atoms, 160 k-points): from 11 s (bands at 208 k-points) to 2.4 min (bands at 1,660 k-points) on 16 vCPUs, summing to 17 min.", "BoltzTraP2, band interpolation and Boltzmann transport, 4 runs (11 atoms): from 11 s (9 bands, 85 irreducible k-points) to 37 s (10 bands, 1,500 irreducible k-points) on 4 vCPUs (AMD EPYC), summing to 84 s.", "BoltzTraP2, band interpolation and Boltzmann transport, 2 runs (11 atoms): 65 s (10 bands, 3,990 irreducible k-points) and 7.1 min (9 bands, 11,620 irreducible k-points) on 32 vCPUs (AMD EPYC).", "Together these used 8.9 vCPU-hours."]}}